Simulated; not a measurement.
{"subject": "A step of wet etching: the Si–Si bond of Si(BH₃⁻)(SiH₃)(OH)–SiH₃, attacked in water by HO₂⁻, as an oxidant, with 3 further water molecules", "context": "The cluster is a free molecule that stands for one site of silicon with boron, with no lattice to hold it. The etchant is met in the SC-1 clean. Clusters and etchants are crossed systematically, so this needn't be a workable etch, and one step's rate isn't a film's etch rate.", "cluster_smiles": "[BH3-][Si:1](O)([SiH3])[SiH3:2]", "etchant_smiles": "[O-:3][OH:4]", "numbered_atoms": "1 is the centre, 2 leaves it, and 3 or an atom like it attacks, and parts from 4. Protons on N, O, S and halogens are free to move, so the names are of the starting forms.", "total_charge": -2, "method": {"search": "A learned potential (OrbMol-v2), with a correction for the solvent that we fitted to DFT, searched at random for the complexes, intermediates and saddles, with protons passing directly or by way of the other molecules. It kept only paths on which the named etchant breaks the named bond, though a water may bind the centre too, and which leave the cluster's other bonds whole. So an attack by another of the molecules, on another bond or on a capping group may be faster. Most of that search ran on a quicker network that we taught to copy the potential, which then refined the lowest. All structures are closed shells, so no path by way of radicals, or of the solid's own electrons and holes, was searched.", "structures_and_vibrations": "B3LYP-D4 in PySCF, in a C-PCM continuum of water with SMD's radii (but at least 2 Å for metals), then converged the lowest candidates, followed each saddle downhill to both its ends by relaxations in short steps, and gave the vibrations, by differences of its forces. Its basis is def2-SVP on H to F, and def2-TZVP on heavier atoms without the main groups' f functions, with diffuse functions on N, chalcogens and halogens. Every structure, vibration and energy here is from DFT or beyond. ", "energies": "Final energies are single points by PySCF, in the def2-TZVPD basis with density fitting, in SMD's continuum of water at 25 °C, with SMD18's radii for Br and I and at least 2 Å for each metal. Elements past Kr have def2's scalar-relativistic core potentials, and there is no other relativity, no spin–orbit coupling and no counterpoise correction. The second continuum is C-PCM, with 1.2 times the van der Waals radii (1.32 Å for H, and at least 2.4 Å for metals) and no surface tensions. The values in a vacuum are on the same structures. There most ions with two or more negative charges don't bind their last electrons, which only the basis holds in. CCSD(T) is a composite estimate of its basis limit in a vacuum, with ωB97M-V's solvation energy added: Hartree–Fock in quadruple zeta, MP2's correlation extrapolated from triple and quadruple zeta (both by PySCF), and Psi4's DLPNO-CCSD(T) less its local MP2 in triple zeta, with its normal cut-offs, but for a tight one on pairs and looser ones on triples. The bases are jun-cc-pV(n+d)Z for H, B to F and Al to Cl, cc-pwCVnZ for the d block, and aug-cc-pwCVnZ less its highest diffuse shell for the heavier p block, with core potentials from Cu on. The d block's outer cores and the heavier p block's d shells are correlated, and other cores are frozen. On 14 small reactions of ours, the local approximation was 0.014 eV (0.6% of their mean size) from canonical CCSD(T) on average, and at most 0.04 eV (3%), and bound every complex a little too weakly.", "charges_and_bond_orders": "Charges, Wiberg's bond orders (both in intrinsic atomic orbitals) and frontier levels are ωB97M-V's in SMD. Atoms are numbered by their lines in that point's own structure, and angles are in degrees.", "free_energies": "A free energy adds to each method's energy the zero-point and thermal terms of a rigid rotor and harmonic oscillator, with Grimme's free-rotor entropy for soft modes, at 1 mol/L. Each state is the lowest arrangement that was found for it, with no symmetry number or entropy of conformers, so values are for one bond. Changes of conformer and of hydrogen bonds, the moves of protons away from an intermediate's centre or within the reactants' and products' complexes, and a metal's uptake of water are all taken to be fast.", "barriers_and_rates": "The barrier is the largest rise in free energy along the path, from the separate reactants, their complex, or any intermediate that is reached before that rise's top. B3LYP-D4, with estimated thermal terms, judges which minima off the path are so reached. But where such a minimum seemed deep enough to raise the barrier, and its way in lay within about 30 kJ/mol of that top, ωB97M-V at 25 °C settles it for all methods. Every method's barrier is along the path that is lowest by ωB97M-V, which needn't be its own lowest. Rates are Eyring's, with no tunnelling or recrossing. The continuum is that of pure water at 25 °C at every temperature, which is a rough stand-in for a hot or concentrated bath, and its own entropy is counted in the energy. Bringing molecules together costs a gas's entropy here, so a barrier from the separate reactants probably grows too fast with temperature, by roughly 15 kJ/mol in 100 K, and these rates give no reliable activation energy."}, "known_errors": "These calculations missed their check against measurements, in every method. On 31 measured rates of molecules in water, ωB97M-V's barriers are 13 kJ/mol (17%) off on average, which is over a hundredfold in rate. It orders 49 of 53 clearly different pairs of molecules' rates rightly, but its differences are about as far off as the measured ones are large. Against 19 etch rates of Si, Ge and their compounds, each taken as one site's barrier, it's 27 kJ/mol (30%) off, and orders only 16 of 21 clear pairs rightly, so it doesn't predict selectivities. Its 22 activation energies are 30 kJ/mol (51%) too low on average. No molecule tested an oxidation, fluoride's attack on Si, or any bond of Si or Ge but Si–O, and nothing tested HfO₂, ZrO₂, a low-k film or any III–V compound but AlN. For Si–Si and Si–H bonds, ωB97M-V's barriers are 4 kJ/mol (5%) off on average against five etch rates of silicon, in baths with no oxidant. In our oxidations by peroxides, ωB97M-V is on average 14 kJ/mol (about 12% of the barrier) above CCSD(T) at 100 highest saddles whose O–O is over 1.7 Å, by up to 49, but on average level with it at 292 shorter ones. So a barrier with a long O–O is probably too high, and its choice between two mechanisms with unlike O–O lengths is unreliable. The products' complex is the lowest oxidised form that was found, which may lie further steps beyond the last saddle. In our own tests, three new searches in place of the one, with an earlier and less thorough way of following them up, moved 102 barriers by 4 kJ/mol (6%) on average, 13 of them by over 10, and by at most 26. Converging and vibrating the structures again in a triple-zeta basis on every atom moved 21 smaller cases' barriers by 1.2 kJ/mol (1.4%) on average, and by at most 4. The forces leave out the grid's response. Adding it, on a finer grid, moved 34 structures' free energies by 0.3 kJ/mol on average (0.4% of a typical barrier), and by at most 3.", "separate_reactants": {"about": "The zero of every level is the cluster alone at 1 mol/L, and the etchant together with its waters at 1 mol/L, each in the continuum. The etchant's waters are arranged as in a further search, for forms with fewer hydrogen bonds, whose softer vibrations lower the free energy. ", "cluster": {"centre": "Si2", "centre's_charge": 0.69, "centre's_neighbours": [{"atoms": "Si2–Si5", "group": "SiH₃, which leaves", "length_ang": 2.366, "bond_order": 0.94, "charge": 0.3}, {"atoms": "Si2–B1", "group": "BH₃", "length_ang": 2.0, "bond_order": 1.02, "charge": -0.73, "angle_from_the_leaving_atom": 115}, {"atoms": "Si2–O3", "group": "OH", "length_ang": 1.711, "bond_order": 0.7, "charge": -0.91, "hydrogen_bonds_accepted": 0, "angle_from_the_leaving_atom": 107}, {"atoms": "Si2–Si4", "group": "SiH₃", "length_ang": 2.365, "bond_order": 0.94, "charge": 0.3, "angle_from_the_leaving_atom": 102}], "highest_filled_eV": -8.431, "lowest_empty_eV": 0.899}, "etchant_with_its_waters": {"molecules": "HO₂⁻ + 3 H₂O", "highest_filled_eV": -8.871, "imaginary_modes_counted_as_real_per_cm": ["54i"]}}, "mechanism": "oxidation in several steps", "lowest_path_found": [{"point": "the reactants' complex", "molecules": "BSi₃H₁₀O⁻ + HO₂⁻ + 3 H₂O", "free_energy_at_25_C_kJ_per_mol": {"ωB97M-V": 28.8, "PBE0-D3(BJ)": 25.5, "r²SCAN-D4": 21.4, "LC-ωPBE-D3(BJ)": 32.9, "CCSD(T)": 29.3, "ωB97M-V in C-PCM": 27.3}, "energy_without_thermal_terms_by_ωB97M-V_kJ_per_mol": -45.0, "centre": "Si2", "centre's_charge": 0.67, "centre's_neighbours": [{"atoms": "Si2–Si5", "group": "SiH₃, which leaves", "length_ang": 2.357, "bond_order": 0.95, "charge": 0.32}, {"atoms": "Si2–B1", "group": "BH₃", "length_ang": 2.009, "bond_order": 1.0, "charge": -0.74, "angle_from_the_leaving_atom": 114}, {"atoms": "Si2–O3", "group": "OH", "length_ang": 1.696, "bond_order": 0.72, "charge": -0.92, "hydrogen_bonds_accepted": 1, "angle_from_the_leaving_atom": 104}, {"atoms": "Si2–Si4", "group": "SiH₃", "length_ang": 2.368, "bond_order": 0.93, "charge": 0.28, "angle_from_the_leaving_atom": 103}]}, {"point": "saddle 1", "what": "Between the two ends of its descents, Si5–O7 forms.", "unstable_mode_per_cm": "61i", "that_mode_mostly_changes": ["Si5–O7"], "free_energy_at_25_C_kJ_per_mol": {"ωB97M-V": 50.6, "PBE0-D3(BJ)": 51.3, "r²SCAN-D4": 45.7, "LC-ωPBE-D3(BJ)": 58.1, "CCSD(T)": 57.1, "ωB97M-V in C-PCM": 44.8}, "energy_without_thermal_terms_by_ωB97M-V_kJ_per_mol": -28.6, "centre": "Si2", "centre's_charge": 0.64, "centre's_neighbours": [{"atoms": "Si2–Si5", "group": "SiH₃(O), which leaves", "length_ang": 2.36, "bond_order": 0.93, "charge": 0.37}, {"atoms": "Si2–B1", "group": "BH₃", "length_ang": 2.012, "bond_order": 1.01, "charge": -0.74, "angle_from_the_leaving_atom": 113}, {"atoms": "Si2–O3", "group": "OH", "length_ang": 1.715, "bond_order": 0.69, "charge": -0.89, "hydrogen_bonds_accepted": 1, "angle_from_the_leaving_atom": 115}, {"atoms": "Si2–Si4", "group": "SiH₃", "length_ang": 2.366, "bond_order": 0.94, "charge": 0.3, "angle_from_the_leaving_atom": 101}], "other_changing_bonds": [{"atoms": "Si5–O7", "length_ang": 2.243, "bond_order": 0.2}]}, {"point": "intermediate 1", "what": "an intermediate with the bond whole", "molecules": "BSi₃H₁₁O₃²⁻ + 3 H₂O", "free_energy_at_25_C_kJ_per_mol": {"ωB97M-V": 45.8, "PBE0-D3(BJ)": 47.0, "r²SCAN-D4": 40.8, "LC-ωPBE-D3(BJ)": 54.2, "CCSD(T)": 51.7, "ωB97M-V in C-PCM": 39.3}, "energy_without_thermal_terms_by_ωB97M-V_kJ_per_mol": -31.9, "centre": "Si2", "centre's_charge": 0.62, "centre's_neighbours": [{"atoms": "Si2–Si5", "group": "SiH₃(O), which leaves", "length_ang": 2.362, "bond_order": 0.92, "charge": 0.4}, {"atoms": "Si2–B1", "group": "BH₃", "length_ang": 2.013, "bond_order": 1.01, "charge": -0.74, "angle_from_the_leaving_atom": 114}, {"atoms": "Si2–O3", "group": "OH", "length_ang": 1.719, "bond_order": 0.68, "charge": -0.89, "hydrogen_bonds_accepted": 1, "angle_from_the_leaving_atom": 115}, {"atoms": "Si2–Si4", "group": "SiH₃", "length_ang": 2.367, "bond_order": 0.94, "charge": 0.3, "angle_from_the_leaving_atom": 101}]}, {"point": "saddle 2", "what": "Between the two ends of its descents, Si2–O7 forms, Si2–Si5 breaks and O6–O7 breaks.", "unstable_mode_per_cm": "500i", "that_mode_mostly_changes": ["O6–O7", "Si2–O7"], "free_energy_at_25_C_kJ_per_mol": {"ωB97M-V": 73.3, "PBE0-D3(BJ)": 66.8, "r²SCAN-D4": 34.6, "LC-ωPBE-D3(BJ)": 99.6, "CCSD(T)": 67.7, "ωB97M-V in C-PCM": 68.4}, "energy_without_thermal_terms_by_ωB97M-V_kJ_per_mol": 0.3, "centre": "Si2", "centre's_charge": 0.63, "centre's_neighbours": [{"atoms": "Si2–Si5", "group": "SiH₃(O), which leaves", "length_ang": 2.424, "bond_order": 0.76, "charge": 0.55}, {"atoms": "Si2–B1", "group": "BH₃", "length_ang": 2.012, "bond_order": 1.01, "charge": -0.74, "angle_from_the_leaving_atom": 112}, {"atoms": "Si2–O3", "group": "OH", "length_ang": 1.722, "bond_order": 0.67, "charge": -0.88, "hydrogen_bonds_accepted": 1, "angle_from_the_leaving_atom": 120}, {"atoms": "Si2–Si4", "group": "SiH₃", "length_ang": 2.374, "bond_order": 0.92, "charge": 0.29, "angle_from_the_leaving_atom": 97}, {"atoms": "Si2–O7", "group": "O(O)(Si)", "length_ang": 2.744, "bond_order": 0.12, "charge": -0.59, "hydrogen_bonds_accepted": 1, "angle_from_the_leaving_atom": 40}], "other_changing_bonds": [{"atoms": "Si5–O7", "length_ang": 1.802, "bond_order": 0.46}, {"atoms": "O6–O7", "length_ang": 1.638, "bond_order": 0.8}]}, {"point": "the products' complex", "molecules": "BSi₃H₉O₂²⁻ + 4 H₂O", "free_energy_at_25_C_kJ_per_mol": {"ωB97M-V": -496.1, "PBE0-D3(BJ)": -470.4, "r²SCAN-D4": -487.6, "LC-ωPBE-D3(BJ)": -483.3, "CCSD(T)": -501.3, "ωB97M-V in C-PCM": -496.9}, "energy_without_thermal_terms_by_ωB97M-V_kJ_per_mol": -567.5, "centre": "Si2", "centre's_charge": 1.18, "centre's_neighbours": [{"atoms": "Si2–Si5", "group": "SiH₃(O), which leaves", "length_ang": 3.099, "bond_order": 0, "charge": 1.02}, {"atoms": "Si2–B1", "group": "BH₃", "length_ang": 1.994, "bond_order": 0.98, "charge": -0.83}, {"atoms": "Si2–O3", "group": "O", "length_ang": 1.631, "bond_order": 0.88, "charge": -1.01, "hydrogen_bonds_accepted": 3}, {"atoms": "Si2–Si4", "group": "SiH₃", "length_ang": 2.389, "bond_order": 0.87, "charge": 0.22}, {"atoms": "Si2–O7", "group": "O(Si)", "length_ang": 1.731, "bond_order": 0.6, "charge": -1.0, "hydrogen_bonds_accepted": 1}]}], "barrier": {"at_25_C_kJ_per_mol": {"ωB97M-V": 73.3, "PBE0-D3(BJ)": 66.8, "r²SCAN-D4": 45.7, "LC-ωPBE-D3(BJ)": 99.6, "CCSD(T)": 67.7, "ωB97M-V in C-PCM": 68.4}, "range_over_the_methods_kJ_per_mol": 53.9, "that_range_as_percent_of_ωB97M-V's_barrier": 74, "by_ωB97M-V_it_runs": "from the separate reactants to saddle 2", "its_parts_by_ωB97M-V_kJ_per_mol": {"energy_in_a_vacuum": 181.1, "the_continuum": -180.8, "zero_point_energy": 11.1, "thermal_enthalpy": -4.6, "minus_T_times_entropy": 66.4}, "the_same_rise_by_the_structures'_B3LYP-D4_kJ_per_mol": 76.5}, "rates": [{"celsius": 25, "barrier_by_ωB97M-V_kJ_per_mol": 73.3, "log10_of_the_rate_per_second_with_1_mol_per_L_of_etchant": {"ωB97M-V": 0.0, "PBE0-D3(BJ)": 1.1, "r²SCAN-D4": 4.8, "LC-ωPBE-D3(BJ)": -4.7, "CCSD(T)": 0.9, "ωB97M-V in C-PCM": 0.8}, "log10_of_the_dilute_rate_constant_from_the_separate_reactants_by_ωB97M-V_L_per_mol_s": 0.0}, {"celsius": 80, "barrier_by_ωB97M-V_kJ_per_mol": 85.1, "log10_of_the_rate_per_second_with_1_mol_per_L_of_etchant": {"ωB97M-V": 0.3, "PBE0-D3(BJ)": 1.2, "r²SCAN-D4": 4.3, "LC-ωPBE-D3(BJ)": -3.6, "CCSD(T)": 1.1, "ωB97M-V in C-PCM": 1.0}}], "another_path": {"mechanism": "oxidation in one step", "points": ["the reactants' complex", {"point": "saddle 3", "what": "Between the two ends of its descents, Si2–O7 forms, Si5–O7 forms, Si2–Si5 breaks, O6–O7 breaks, H14 moves from O3 to O10 and H26 moves from O10 to O6.", "unstable_mode_per_cm": "537i", "that_mode_mostly_changes": ["O6–O7", "Si2–O7"], "free_energy_at_25_C_kJ_per_mol": {"ωB97M-V": 79.8, "PBE0-D3(BJ)": 70.1, "r²SCAN-D4": 35.0, "LC-ωPBE-D3(BJ)": 107.3, "CCSD(T)": 70.7, "ωB97M-V in C-PCM": 75.4}, "energy_without_thermal_terms_by_ωB97M-V_kJ_per_mol": 4.1, "centre": "Si2", "centre's_charge": 0.63, "centre's_neighbours": [{"atoms": "Si2–Si5", "group": "SiH₃(O), which leaves", "length_ang": 2.445, "bond_order": 0.73, "charge": 0.55}, {"atoms": "Si2–B1", "group": "BH₃", "length_ang": 2.012, "bond_order": 1.01, "charge": -0.72, "angle_from_the_leaving_atom": 111}, {"atoms": "Si2–O3", "group": "OH", "length_ang": 1.715, "bond_order": 0.68, "charge": -0.89, "hydrogen_bonds_accepted": 1, "angle_from_the_leaving_atom": 121}, {"atoms": "Si2–Si4", "group": "SiH₃", "length_ang": 2.375, "bond_order": 0.92, "charge": 0.3, "angle_from_the_leaving_atom": 95}, {"atoms": "Si2–O7", "group": "O(O)(Si)", "length_ang": 2.761, "bond_order": 0.13, "charge": -0.57, "hydrogen_bonds_accepted": 2, "angle_from_the_leaving_atom": 40}], "other_changing_bonds": [{"atoms": "Si5–O7", "length_ang": 1.8, "bond_order": 0.47}, {"atoms": "O6–O7", "length_ang": 1.667, "bond_order": 0.78}]}, "the products' complex"], "barrier_at_25_C_kJ_per_mol": {"ωB97M-V": 79.8, "PBE0-D3(BJ)": 70.1, "r²SCAN-D4": 35.0, "LC-ωPBE-D3(BJ)": 107.3, "CCSD(T)": 70.7, "ωB97M-V in C-PCM": 75.4}}, "net_reaction": {"about": "That bond's reaction with the neutral reagent, between separate molecules in the continuum with no explicit water, each at 1 mol/L but for water, which is pure. The path's own products may differ from these, as by taking up water. Against eight measured equilibria, ωB97M-V's net reactions are 28 kJ/mol (109%) too favourable for the four in which HF replaces a borate's OH, and 6 (47%) off on average for the rest.", "smiles": "OO + [BH3-][Si](O)([SiH3])[SiH3] >> O + [BH3-][Si](O)([SiH3])O[SiH3]", "free_energy_at_25_C_kJ_per_mol": {"ωB97M-V": -522.6, "PBE0-D3(BJ)": -493.9, "r²SCAN-D4": -508.5, "LC-ωPBE-D3(BJ)": -511.2, "CCSD(T)": -530.2, "ωB97M-V in C-PCM": -523.8}, "energy_without_thermal_terms_by_ωB97M-V_kJ_per_mol": -539.8}, "other_saddles_or_held_points": {"about": "These are the structures' own B3LYP-D4 energies, with no thermal terms, above the reactants' complex. None is on the paths above.", "list": [{"between": ["the reactants' complex", "an adduct"], "is_a_saddle": true, "energy_kJ_per_mol": 45.4, "changing_bonds_ang": ["Si–O 2.33"]}, {"between": ["the products' complex", "an adduct"], "is_a_saddle": true, "energy_kJ_per_mol": 58.8, "changing_bonds_ang": ["Si–Si 2.45", "Si–O 1.83", "Si–O 2.56", "O–O 1.63"]}]}, "starts_in_the_search": 7949, "doubts": ["With a charge of -2, the continuum's errors are likely to be much larger than usual."], "series": ["Si(SiH₃)(OH)R–SiH₃, in which what changes is the group R on the centre", "Si(BH₃⁻)(SiH₃)(OH)–SiH₃ with each etchant"], "structures_ang": {"the separate cluster": ["B 1.246 1.333 1.239", "Si 0.284 0.367 -0.224", "O 0.659 1.012 -1.764", "Si -2.073 0.405 -0.034", "Si 0.738 -1.952 -0.334", "H 2.466 1.209 1.079", "H 0.921 2.526 1.223", "H 0.902 0.811 2.307", "H 0.239 0.589 -2.528", "H -2.618 1.793 0.061", "H -2.786 -0.239 -1.179", "H -2.529 -0.309 1.197", "H 2.199 -2.247 -0.440", "H 0.256 -2.656 0.892", "H 0.095 -2.642 -1.494"], "the reactants' complex": ["B 1.041 -0.265 -2.145", "Si -0.622 -0.314 -1.019", "O -0.673 0.764 0.289", "Si -1.035 -2.469 -0.128", "Si -2.603 0.135 -2.216", "O 2.349 -0.077 1.133", "O 1.666 1.204 1.333", "O -1.686 0.050 2.758", "O 0.793 0.888 3.794", "O 2.395 2.588 -0.827", "H 0.898 -1.088 -3.056", "H 1.191 0.866 -2.627", "H 2.038 -0.578 -1.477", "H 0.238 0.962 0.700", "H -1.101 -3.501 -1.207", "H 0.048 -2.912 0.803", "H -2.311 -2.596 0.639", "H -3.829 0.156 -1.363", "H -2.569 1.451 -2.923", "H -2.839 -0.899 -3.267", "H 2.225 -0.248 0.175", "H -0.865 0.284 3.246", "H -1.449 0.278 1.829", "H 1.337 0.190 4.187", "H 1.167 1.021 2.864", "H 2.152 2.116 0.022", "H 2.044 1.993 -1.514"], "saddle 1": ["B -1.014 2.186 1.445", "Si 0.157 1.109 0.215", "O -0.712 0.738 -1.216", "Si 2.081 2.254 -0.549", "Si 1.146 -0.755 1.271", "O 0.812 -3.439 -0.127", "O 0.219 -2.114 -0.253", "O -3.251 0.218 -0.394", "O -2.386 -2.408 0.337", "O 0.625 -1.212 -2.630", "H -1.453 3.162 0.822", "H -1.955 1.477 1.837", "H -0.349 2.566 2.415", "H -0.267 0.114 -1.838", "H 2.866 1.488 -1.566", "H 3.041 2.581 0.547", "H 1.754 3.559 -1.204", "H 1.876 0.113 2.318", "H 0.362 -1.596 2.223", "H 2.363 -1.467 0.756", "H -2.762 -1.531 0.111", "H -3.190 0.707 0.445", "H -2.368 0.392 -0.809", "H 1.733 -3.230 0.124", "H -1.416 -2.314 0.127", "H 1.556 -0.956 -2.700", "H 0.532 -1.641 -1.709"], "intermediate 1": ["B -1.455 1.910 1.454", "Si 0.023 1.053 0.389", "O -0.488 0.895 -1.245", "Si 1.998 2.348 0.239", "Si 0.872 -0.921 1.369", "O 1.046 -3.332 -0.308", "O 0.455 -2.001 -0.373", "O -3.098 0.167 -1.136", "O -2.207 -2.487 -0.592", "O 1.244 -0.819 -2.554", "H -2.428 1.139 1.480", "H -1.066 2.124 2.608", "H -1.777 2.974 0.910", "H 0.113 0.377 -1.829", "H 2.703 2.517 1.545", "H 1.747 3.736 -0.264", "H 3.013 1.771 -0.698", "H 1.256 -0.132 2.657", "H -0.026 -1.899 2.059", "H 2.256 -1.467 1.139", "H -1.232 -2.313 -0.505", "H -2.157 0.440 -1.290", "H -3.280 0.526 -0.251", "H 1.908 -3.153 0.117", "H -2.589 -1.603 -0.777", "H 2.152 -0.508 -2.420", "H 1.019 -1.343 -1.720"], "saddle 2": ["B -1.108 1.975 1.744", "Si 0.250 1.193 0.481", "O -0.434 1.176 -1.099", "Si 2.247 2.455 0.243", "Si 1.278 -0.811 1.377", "O 0.156 -3.140 -0.146", "O 0.252 -1.520 0.076", "O -2.855 -0.067 -1.130", "O -2.098 -2.710 -1.753", "O 0.947 -0.870 -2.429", "H -0.651 2.016 2.891", "H -1.389 3.117 1.354", "H -2.117 1.256 1.709", "H 0.055 0.619 -1.743", "H 2.650 3.181 1.486", "H 2.104 3.516 -0.804", "H 3.448 1.661 -0.164", "H 1.933 0.218 2.369", "H 0.694 -1.676 2.463", "H 2.586 -1.379 0.905", "H -2.361 -1.793 -1.517", "H -1.991 0.421 -1.112", "H -3.178 -0.012 -0.217", "H -0.164 -3.394 0.737", "H -1.315 -2.896 -1.188", "H 0.331 -1.332 -3.017", "H 0.730 -1.206 -1.517"], "the products' complex": ["B -0.939 0.017 2.461", "Si -0.085 -0.282 0.683", "O -1.055 -0.536 -0.604", "Si 1.550 -2.024 0.689", "Si 1.505 2.348 1.079", "O -1.688 1.668 -1.947", "O 0.915 1.062 0.249", "O 1.677 0.812 -2.451", "O -3.525 -1.215 0.005", "O -0.052 -1.363 -2.842", "H -1.494 -1.030 2.827", "H -0.067 0.333 3.286", "H -1.779 0.927 2.372", "H -3.593 -1.080 0.961", "H 0.973 -3.378 0.965", "H 2.601 -1.834 1.739", "H 2.308 -2.180 -0.594", "H 0.417 3.171 1.665", "H 2.413 1.921 2.175", "H 2.275 3.186 0.125", "H -1.451 0.848 -1.418", "H 1.140 0.026 -2.698", "H 1.448 0.948 -1.506", "H -0.856 1.917 -2.376", "H -2.574 -0.955 -0.215", "H -0.454 -1.098 -1.944", "H 0.389 -2.211 -2.686"], "saddle 3": ["B -0.634 2.200 1.263", "Si 0.423 1.015 0.027", "O -0.366 0.886 -1.489", "Si 2.587 1.833 -0.507", "Si 1.227 -0.984 1.182", "O -0.373 -3.337 0.186", "O -0.049 -1.703 0.135", "O -3.066 0.290 -1.468", "O -2.513 -0.920 1.055", "O 0.518 -1.566 -2.494", "H 0.009 2.375 2.302", "H -0.825 3.280 0.689", "H -1.728 1.678 1.527", "H -0.044 0.145 -2.047", "H 3.193 2.680 0.564", "H 2.555 2.701 -1.727", "H 3.597 0.772 -0.804", "H 2.123 0.080 1.904", "H 0.667 -1.565 2.452", "H 2.367 -1.818 0.678", "H -1.634 -1.231 0.720", "H -2.122 0.570 -1.534", "H -3.073 -0.197 -0.618", "H -0.654 -3.393 1.116", "H -2.316 -0.035 1.412", "H 0.308 -1.729 -1.536", "H -0.177 -2.025 -2.988"]}, "run_times": ["search by a learned potential (OrbMol-v2) plus a model of solvation (27 atoms): 765 s on 32 vCPUs (AMD EPYC).", "convergence of saddles, with the descents to their ends, by B3LYP-D4 in C-PCM water, in PySCF, 5 runs (27 atoms): 406 to 1,411 s each on 8 vCPUs (AMD EPYC, Intel Xeon).", "relaxation of the lowest candidates by B3LYP-D4 in C-PCM water, in PySCF, 3 runs (27 atoms): 341 to 651 s each on 8 vCPUs (AMD EPYC, Intel Xeon).", "vibrations by B3LYP-D4 in C-PCM water, in PySCF, 8 runs (15 to 27 atoms): 143 to 978 s each on 16 vCPUs (AMD EPYC, Intel Xeon).", "def2-TZVPD single points in PySCF, in four functionals in SMD water, and in ωB97M-V also in C-PCM and a vacuum, 14 runs (3 to 27 atoms): 18 to 1,241 s each on 4 vCPUs (AMD EPYC, Intel Xeon).", "search by a learned potential (OrbMol-v2) plus a model of solvation, 3 runs (12 to 16 atoms): 21 to 329 s each on 16 vCPUs (AMD EPYC, Intel Xeon).", "relaxation of the lowest candidates by B3LYP-D4 in C-PCM water, in PySCF, 5 runs (3 to 16 atoms): 17 to 211 s each on 4 vCPUs (AMD EPYC).", "vibrations by B3LYP-D4 in C-PCM water, in PySCF, 3 runs (3 to 12 atoms): 7 to 170 s each on 4 vCPUs (AMD EPYC).", "search by a learned potential (OrbMol-v2) plus a model of solvation, 2 runs (3 to 4 atoms): 10 to 60 s each on 4 vCPUs (AMD EPYC)."]}